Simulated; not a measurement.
{"material": "amorphous SiO₂/largely crystalline HfO₂ with an oxide layer of 50% Dy and 50% Sr", "family": "dipole layers between amorphous silica and largely crystalline hafnia", "design": {"dopant": "Dy", "codopant": "Sr", "share": 50}, "added_cations_1e14_per_cm2": {"Dy": 3.63, "Sr": 3.63}, "method": "Learned potentials made this structure. NEP89 quenched the two films, and PET-MAD relaxed them, and then, with every mass set to 25 u, melted the middle of the stack at 5000 K, held it at 3200 K for 4.5 ps, cooled it to 1400 K in 9 ps and then to 100 K, and relaxed it. r²SCAN in our DFT code at 500 eV (PAW, Γ point, dipole correction) then relaxed it for up to 12 steps, towards 0.12 eV/Å. Atoms tagged 0 stayed where the potentials put them, and those tagged 2 moved as one body. The undoped stacks' and crystalline oxides' values were calculated beforehand in our DFT code, with the same PAW files. A threshold shift is the vacuum step of a blank, which is the same stack with a layer of HfO₂, less this stack's. The learned potential is poor for open 4f shells, so it melted Y in place of Dy, and only the DFT relaxation tells the two apart. There Dy is trivalent, with its 4f electrons held in the core, so their levels are left out of the gap.", "check_against_measurements": "This method missed its check: for six elements, differences between mean shifts were 0.32 V off, where 0.25 was allowed and predicting no change gives 0.44. That supports a large change's direction, and not its size. The other quantities are unchecked. Measured with Dy alone, in other stacks: about −0.25 V from a 1 nm cap, of which an unknown share reached the interface (Van Elshocht et al., Journal of Vacuum Science and Technology B 27, 209, 2009). Measured with Sr alone, in other stacks: the most negative of five caps of unknown dose (Kirsch et al., Applied Physics Letters, 2008), whose shifts were 0.25 to 0.6 V in size (Sivasubramani et al., VLSI Symposium 2007).", "limits": "There is no silicon channel, gate metal or fixed charge, and the layer was put at the interface by hand. The potentials have no explicit long-range electrostatics. PET-MAD's energies favour large dipoles more than r²SCAN's do, so it probably exaggerates differences between layers. The slab's free faces can set its gap. The melt's height is fixed by an assumed volume for each oxide, which the added thickness mostly repeats.", "note": "This is one small glass. Its step scatters from glass to glass by 0.6 to 1.2 V, depending on the layer, so only the mean of many is a prediction. A state's shares are as our DFT code divides it among the atoms, and another division would give other shares.", "caution": "Some of these results are doubtful; see the notes after them.", "zero_of_the_shifts": "The blank only adds HfO₂ to HfO₂, which should shift nothing, yet its vacuum step lies 0.26 ± 0.05 V from that of the stack with no layer, for an unknown cause. So the zero of these shifts is unsure by about that much, and those from the blank were mostly more negative than the measured ones.", "threshold_shift_of_all_cells_V": {"mean": -0.905, "standard_error": 0.085, "cells": 127, "mean_from_the_stack_with_no_layer": -0.65}, "r2SCAN": {"vacuum_step_hafnia_less_silica_eV": -1.004, "slab_gap_eV": 4.483, "highest_filled_state_shares": {"Si": 0.0, "O": 0.95, "Hf": 0.05, "Sr": 0.0, "Dy": 0.0}, "lowest_empty_state_shares": {"Si": 0.0, "O": 0.4, "Hf": 0.59, "Sr": 0.0, "Dy": 0.0}, "threshold_shift_V": -1.301, "largest_force_left_eV_per_angstrom": 0.118, "dopants": {"Dy": {"effective_coordination_number": 5.38, "oxygen_bond_angstrom": 2.258, "share_of_its_oxygens_on_Si": 0.68, "share_of_its_oxygens_on_Hf": 0.41}, "Sr": {"effective_coordination_number": 6.21, "oxygen_bond_angstrom": 2.56, "share_of_its_oxygens_on_Si": 0.68, "share_of_its_oxygens_on_Hf": 0.4}}, "Si_O_Si_bridges": 38, "oxygens_on_one_Si": 20, "O_O_bonds": 0}, "structure_from_the_learned_potentials": {"cell_angstrom": [10.5, 10.5, 29.0], "elements": "Si O Si Si Si O O Si O O Si O O O O O Si O Si O O O O Si O Si Si O O O O Si O O O Si Si Si O O O Si Si Si Si O Si O O O O O O Si O O Si O O O O O O O O O Si O O Si O O Hf Hf O O O O Hf O Hf O O O O O O O Hf O O O O Hf Hf O O O Hf Hf O O Hf Hf O O O Hf O O O O O O O Hf Hf O Hf O O O O O O O O Hf O Hf O Hf Hf O O Hf O Hf O Hf O Hf Hf O O O Sr Sr O Dy O O O Dy Sr O O Dy Sr O O Dy", "tags": "000101000001100001110101011000110100001110110110101011000011010011101011212221211122111211212222122122212211221122212211112211121211211221221111111111111111111111", "positions_angstrom": [[4.517, 4.554, 6.089], [3.075, 4.313, 6.782], [4.161, 9.939, 6.106], [5.994, 6.796, 13.512], [8.043, 7.101, 6.172], [4.988, 9.557, 11.957], [4.951, 3.144, 5.432], [3.866, 0.668, 8.587], [1.1, 3.578, 8.449], [8.564, 9.489, 8.537], [5.426, 1.963, 6.449], [7.47, 8.979, 10.888], [9.794, 2.421, 12.686], [9.339, 2.092, 8.177], [1.422, 2.11, 6.342], [8.844, 5.83, 5.575], [1.598, 0.598, 6.922], [7.234, 3.064, 13.981], [3.938, 0.296, 11.732], [6.77, 8.195, 13.22], [9.036, 8.365, 6.234], [4.294, 4.171, 11.155], [6.899, 2.22, 7.015], [7.284, 4.438, 14.823], [2.257, 0.732, 8.401], [5.624, 5.105, 10.936], [8.361, 10.148, 10.02], [7.51, 6.721, 7.669], [4.508, 1.939, 7.803], [8.569, 0.456, 6.28], [9.765, 10.233, 10.788], [1.021, 6.194, 12.701], [5.689, 4.797, 7.196], [3.271, 3.959, 13.755], [2.621, 10.382, 5.887], [6.006, 6.187, 7.968], [9.541, 4.578, 6.291], [8.461, 1.982, 6.796], [0.408, 7.446, 11.932], [5.716, 5.946, 9.535], [2.396, 5.729, 11.984], [9.264, 9.726, 7.07], [3.039, 4.249, 12.187], [9.896, 9.62, 15.143], [1.624, 3.633, 6.896], [4.13, 0.679, 10.163], [6.59, 9.474, 12.204], [5.227, 0.574, 5.634], [5.516, 6.302, 12.046], [0.638, 4.596, 6.031], [1.756, 3.196, 11.81], [5.017, 7.252, 7.247], [7.53, 1.006, 10.093], [1.696, 8.923, 17.102], [9.304, 4.631, 7.924], [4.519, 5.859, 5.098], [5.155, 7.275, 5.621], [0.322, 10.137, 7.115], [7.001, 4.313, 11.143], [1.19, 6.186, 14.316], [6.736, 7.377, 5.237], [7.154, 0.337, 12.834], [4.384, 8.617, 5.199], [4.37, 9.854, 7.746], [4.862, 6.799, 14.62], [9.835, 3.499, 10.402], [0.134, 3.482, 11.854], [8.979, 3.137, 5.774], [9.151, 2.533, 18.057], [10.008, 3.449, 8.809], [2.42, 10.424, 12.213], [10.373, 5.013, 12.385], [3.724, 2.931, 22.382], [1.942, 6.928, 19.803], [8.967, 1.52, 21.897], [3.726, 1.558, 23.856], [1.977, 4.049, 22.08], [5.388, 2.647, 18.123], [0.225, 2.934, 22.377], [7.254, 2.71, 20.192], [3.944, 10.488, 17.117], [8.807, 5.255, 18.589], [5.473, 1.52, 21.896], [3.722, 6.818, 23.827], [3.878, 2.763, 20.269], [0.238, 8.021, 20.306], [7.19, 7.601, 20.218], [1.979, 9.305, 22.068], [5.291, 6.931, 19.753], [6.11, 4.624, 15.936], [7.225, 4.379, 23.901], [0.701, 4.968, 16.914], [3.721, 4.376, 23.902], [0.228, 8.188, 22.348], [5.473, 5.527, 23.466], [8.973, 4.046, 22.085], [3.606, 1.254, 15.681], [3.73, 9.614, 23.886], [8.978, 0.264, 23.474], [8.968, 1.331, 19.739], [5.472, 4.046, 22.09], [0.227, 4.379, 23.895], [7.227, 8.185, 22.352], [2.063, 4.732, 15.462], [0.224, 6.818, 23.82], [5.47, 6.774, 21.874], [3.116, 8.881, 16.288], [9.12, 6.942, 19.708], [5.482, 9.303, 22.071], [1.977, 6.778, 21.87], [0.475, 5.537, 19.801], [3.512, 5.569, 19.662], [7.222, 1.56, 23.858], [0.229, 9.616, 23.886], [0.227, 1.56, 23.847], [0.094, 4.04, 18.579], [3.729, 8.186, 22.35], [7.222, 6.819, 23.829], [5.598, 1.45, 19.756], [0.121, 0.286, 19.706], [7.288, 5.776, 13.843], [1.85, 10.393, 17.829], [8.969, 6.775, 21.871], [7.231, 9.615, 23.891], [8.882, 8.118, 18.144], [3.682, 8.054, 20.267], [3.912, 0.446, 19.149], [1.976, 5.527, 23.459], [5.867, 10.367, 16.653], [7.222, 2.932, 22.383], [0.193, 2.734, 20.236], [7.288, 9.096, 17.389], [8.974, 5.526, 23.461], [3.577, 5.074, 16.772], [5.393, 8.014, 18.035], [5.48, 0.264, 23.475], [1.98, 1.522, 21.895], [3.827, 3.95, 18.556], [8.977, 9.304, 22.069], [1.98, 0.264, 23.472], [7.076, 7.428, 16.237], [1.846, 1.239, 19.61], [5.319, 6.484, 16.566], [5.716, 5.393, 18.441], [8.632, 10.182, 16.018], [1.666, 7.594, 17.978], [9.532, 6.638, 16.092], [8.49, 6.7, 11.651], [0.385, 8.806, 16.164], [7.286, 3.892, 17.888], [4.308, 1.507, 12.734], [0.334, 0.275, 14.413], [9.546, 8.588, 13.968], [0.39, 9.573, 12.393], [5.818, 1.239, 14.658], [1.202, 3.03, 15.094], [8.564, 4.368, 15.804], [7.71, 2.293, 11.782], [9.527, 2.196, 15.31], [2.005, 2.917, 18.374], [7.268, 0.231, 19.139], [2.371, 1.623, 13.966]]}, "structure_after_r2SCAN": {"cell_angstrom": [10.5, 10.5, 29.0], "elements": "Si O Si Si Si O O Si O O Si O O O O O Si O Si O O O O Si O Si Si O O O O Si O O O Si Si Si O O O Si Si Si Si O Si O O O O O O Si O O Si O O O O O O O O O Si O O Si O O Hf Hf O O O O Hf O Hf O O O O O O O Hf O O O O Hf Hf O O O Hf Hf O O Hf Hf O O O Hf O O O O O O O Hf Hf O Hf O O O O O O O O Hf O Hf O Hf Hf O O Hf O Hf O Hf O Hf Hf O O O Sr Sr O Dy O O O Dy Sr O O Dy Sr O O Dy", "tags": "000101000001100001110101011000110100001110110110101011000011010011101011212221211122111211212222122122212211221122212211112211121211211221221111111111111111111111", "positions_angstrom": [[4.517, 4.554, 6.089], [3.075, 4.313, 6.782], [4.161, 9.939, 6.106], [6.102, 6.875, 13.464], [8.043, 7.101, 6.172], [5.076, 9.625, 11.964], [4.951, 3.144, 5.432], [3.866, 0.668, 8.587], [1.1, 3.578, 8.449], [8.564, 9.489, 8.537], [5.426, 1.963, 6.449], [7.528, 9.058, 10.869], [9.9, 2.488, 12.686], [9.339, 2.092, 8.177], [1.422, 2.11, 6.342], [8.844, 5.83, 5.575], [1.598, 0.598, 6.922], [7.403, 3.186, 13.952], [4.028, 0.359, 11.733], [6.886, 8.262, 13.171], [9.036, 8.365, 6.234], [4.372, 4.206, 11.098], [6.899, 2.22, 7.015], [7.459, 4.571, 14.773], [2.257, 0.732, 8.401], [5.7, 5.141, 10.927], [8.396, 10.22, 9.994], [7.51, 6.721, 7.669], [4.508, 1.939, 7.803], [8.569, 0.456, 6.28], [9.807, 10.335, 10.749], [1.118, 6.28, 12.615], [5.689, 4.797, 7.196], [3.39, 4.072, 13.681], [2.621, 10.382, 5.887], [6.006, 6.187, 7.968], [9.541, 4.578, 6.291], [8.461, 1.982, 6.796], [0.479, 7.536, 11.872], [5.744, 5.986, 9.532], [2.473, 5.797, 11.871], [9.264, 9.726, 7.07], [3.116, 4.322, 12.117], [10.068, 9.772, 15.095], [1.624, 3.633, 6.896], [4.164, 0.688, 10.148], [6.678, 9.559, 12.197], [5.227, 0.574, 5.634], [5.586, 6.346, 12.026], [0.638, 4.596, 6.031], [1.837, 3.264, 11.762], [5.017, 7.252, 7.247], [7.56, 1.074, 10.065], [1.896, 9.084, 17.029], [9.304, 4.631, 7.924], [4.519, 5.859, 5.098], [5.155, 7.275, 5.621], [0.322, 10.137, 7.115], [7.088, 4.369, 11.118], [1.329, 6.284, 14.222], [6.736, 7.377, 5.237], [7.252, 0.425, 12.812], [4.384, 8.617, 5.199], [4.37, 9.854, 7.746], [4.986, 6.906, 14.583], [9.866, 3.511, 10.403], [0.219, 3.543, 11.834], [8.979, 3.137, 5.774], [9.372, 2.736, 17.986], [10.008, 3.449, 8.809], [2.52, 10.487, 12.225], [10.471, 5.088, 12.319], [3.951, 3.162, 22.306], [2.17, 7.148, 19.732], [9.195, 1.751, 21.82], [3.954, 1.79, 23.78], [2.204, 4.28, 22.003], [5.612, 2.854, 18.056], [0.453, 3.165, 22.301], [7.475, 2.939, 20.11], [4.153, 10.614, 17.081], [9.024, 5.462, 18.533], [5.7, 1.751, 21.82], [3.949, 7.05, 23.751], [4.103, 2.984, 20.203], [0.466, 8.246, 20.224], [7.412, 7.83, 20.126], [2.206, 9.537, 21.992], [5.505, 7.142, 19.687], [6.302, 4.776, 15.897], [7.452, 4.61, 23.824], [0.892, 5.147, 16.833], [3.948, 4.608, 23.826], [0.455, 8.42, 22.272], [5.7, 5.758, 23.389], [9.2, 4.277, 22.009], [3.767, 1.402, 15.674], [3.958, 9.846, 23.81], [9.205, 0.495, 23.397], [9.187, 1.547, 19.671], [5.7, 4.278, 22.014], [0.454, 4.61, 23.818], [7.455, 8.416, 22.276], [2.24, 4.867, 15.389], [0.451, 7.05, 23.744], [5.697, 7.005, 21.798], [3.307, 9.042, 16.197], [9.353, 7.16, 19.63], [5.709, 9.534, 21.994], [2.204, 7.01, 21.793], [0.708, 5.755, 19.717], [3.734, 5.789, 19.583], [7.449, 1.792, 23.781], [0.456, 9.848, 23.81], [0.454, 1.791, 23.771], [0.309, 4.252, 18.515], [3.956, 8.417, 22.273], [7.449, 7.05, 23.752], [5.823, 1.664, 19.689], [0.338, 0.515, 19.64], [7.416, 5.881, 13.77], [2.068, 10.525, 17.801], [9.196, 7.006, 21.794], [7.458, 9.847, 23.815], [9.102, 8.303, 18.049], [3.908, 8.279, 20.188], [4.134, 0.666, 19.088], [2.203, 5.758, 23.382], [6.075, 10.546, 16.596], [7.449, 3.164, 22.307], [0.421, 2.954, 20.167], [7.471, 9.249, 17.33], [9.202, 5.758, 23.384], [3.764, 5.219, 16.697], [5.563, 8.214, 17.958], [5.707, 0.496, 23.398], [2.208, 1.754, 21.818], [4.05, 4.151, 18.489], [9.204, 9.535, 21.992], [2.207, 0.496, 23.396], [7.256, 7.581, 16.178], [2.068, 1.458, 19.555], [5.501, 6.641, 16.518], [5.93, 5.594, 18.38], [8.814, 10.333, 15.977], [1.872, 7.743, 17.886], [9.732, 6.806, 16.02], [8.572, 6.778, 11.58], [0.585, 8.981, 16.096], [7.507, 4.089, 17.836], [4.407, 1.589, 12.705], [0.487, 0.418, 14.344], [9.697, 8.72, 13.944], [0.495, 9.672, 12.329], [5.946, 1.42, 14.62], [1.362, 3.167, 15.058], [8.757, 4.536, 15.73], [7.836, 2.366, 11.754], [9.695, 2.336, 15.32], [2.229, 3.12, 18.307], [7.482, 0.449, 19.092], [2.496, 1.7, 13.974]]}, "notes_on_the_results": {"known_limit": "Where our DFT code holds a lanthanide's 4f shell in the core, it uses pslibrary's PAW files with an added f projector. That projector was set by agreement with VASP, so a repeat in VASP isn't wholly independent. "}, "run_times": ["melt and quench of 2 cells with the learned potential PET-MAD, 64 runs (162 atoms): 2,756 to 5,917 s each on 4 vCPUs (AMD EPYC, Intel Xeon).", "r²SCAN relaxation in our DFT code, 128 runs (162 atoms): 117 to 657 s each on 16 vCPUs (AMD EPYC, Intel Xeon).", "HSE06 single point in our DFT code, 3 runs (162 atoms): 577 to 1,061 s each on 16 vCPUs (AMD EPYC, Intel Xeon)."]}